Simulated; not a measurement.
{"formula": "Cs2Cr2O7", "space_group": "P-1", "property": "relaxed structure and formation energy", "method": {"name": "r²SCAN", "program": "dft", "known_error": "On oxides and halides in our tests, it missed measured formation enthalpies by 0.07 eV per atom and volumes by 1% on average. Its competing phases and elements may have used any of our builds. Put on one zero, their energies agreed within 0.13 meV per atom in nine of ten, but about one magnetic run in fifty ended in another state."}, "notes": ["The hull is built from a list of measured and predicted phases of these elements, in the same method. Most of those were relaxed by a learned potential and then loosely by DFT, which in a few left the potential's cell as it was.", "In our tests the cohesive energies of 22 transition metals missed by 0.4 eV per atom on average, and a compound carries its elements' errors in proportion.", "A label such as Cs1 counts that element's sites, in the structure's order.", "The formation energy is relative to bcc Cs, antiferromagnetic bcc Cr and O₂ molecules.", "In a chromate or an alkali metal's vanadate, the gap in r²SCAN can be too wide, as four were by 15 to 23% in our tests."], "structure": {"cell": {"a": 7.759, "b": 7.945, "c": 8.091, "alpha": 105.45, "beta": 93.98, "gamma": 110.2}, "sites": [["Cs", "2i", 0.1182, -0.0057, 0.246], ["Cs", "2i", 0.2989, 0.5985, 0.7367], ["Cr", "2i", 0.2159, 0.5125, 0.2391], ["Cr", "2i", 0.4186, 0.1429, 0.7804], ["O", "2i", 0.0499, 0.3437, 0.0946], ["O", "2i", 0.1304, 0.6432, 0.367], ["O", "2i", 0.2723, 0.1743, 0.6518], ["O", "2i", 0.3214, 0.4259, 0.3514], ["O", "2i", 0.3259, 0.0942, 0.9422], ["O", "2i", 0.3776, 0.6474, 0.1344], ["O", "2i", 0.478, 0.9753, 0.6784]], "relaxed_in": "r²SCAN", "before_relaxation": {"source": "a guess, made by putting other elements into another crystal's structure, and relaxing or resizing it with learned potentials", "space_group": "P-1", "cell": {"a": 7.845, "b": 8.039, "c": 8.338, "alpha": 108.98, "beta": 91.39, "gamma": 109.6}, "sites": [["Cs", "2i", 0.1194, 0.0046, 0.2487], ["Cs", "2i", 0.3034, 0.5968, 0.7456], ["Cr", "2i", 0.218, 0.5217, 0.2397], ["Cr", "2i", 0.4241, 0.143, 0.783], ["O", "2i", 0.0604, 0.3487, 0.0938], ["O", "2i", 0.1266, 0.6554, 0.3681], ["O", "2i", 0.2808, 0.174, 0.6625], ["O", "2i", 0.3224, 0.4408, 0.3487], ["O", "2i", 0.3368, 0.1045, 0.9476], ["O", "2i", 0.3738, 0.6499, 0.1325], ["O", "2i", 0.48, 0.9675, 0.6749]]}}, "values": {"formation_energy_eV_per_atom": -2.045, "energy_above_hull_meV_per_atom": 0, "cohesive_energy_eV_per_atom": 4.61, "band_gap_eV": 3.02, "gap_is_direct": true, "least_direct_gap_eV": 3.02, "density_g_per_cm3": 3.6, "volume_Å3_per_atom": 20.18, "magnetic_order": "none", "dimensions_of_bonding": 3, "is_polar": false, "nearest_neighbours_Å": {"Cr–O": 1.6, "Cs–O": 3.01}, "neighbours": {"Cs1": "9 O at 3.06 to 3.50 Å [1 more O at 3.90 Å]", "Cs2": "10 O at 3.01 to 3.77 Å [1 more O at 3.91 Å]", "Cr1 and Cr2": "4 O at 1.60 to 1.78 Å [CrO₄ tetrahedron, uneven bonds]", "O1, O2, O3 and O4": "1 Cr at 1.61 Å and 3 Cs at 3.08 to 3.50 Å", "O5": "1 Cr at 1.61 Å and 4 Cs at 3.16 to 3.77 Å", "O6": "2 Cr at 1.77 and 1.78 Å (131° apart) and 1 Cs at 3.13 Å", "O7": "1 Cr at 1.60 Å and 2 Cs at 3.01 and 3.06 Å"}, "shortest_distances_of_other_pairs_Å": {"Cr–Cr": 3.24, "Cs–Cr": 3.81}, "lowest_mixture_of_other_formulas": [{"formula": "Cs2Cr3O10", "space_group": "Pbca", "share_of_atoms": 0.682, "formation_energy_eV_per_atom": -1.952}, {"formula": "Cs2CrO4", "space_group": "Pnma", "share_of_atoms": 0.318, "formation_energy_eV_per_atom": -2.168, "structure_is_from": "the Materials Project"}], "energy_above_that_mixture_meV_per_atom": -24}, "measured": ["Measured on Cs2Cr2O7 (phase not stated): formation enthalpy -499.24 kcal/mol (298 K).", "Measured on Cs2Cr2O7 (phase not stated): formation enthalpy -499.24 kcal/mol, or -1.9681 eV/atom (298 K)."], "notes_on_the_results": {"notes": ["DFT reaches this structure both by itself and after a learned potential has taken the relaxation's first steps. No distortion of lower symmetry was looked for, except any that an order of spins or orbitals brings, so the crystal may be unstable against one.", "Through its 4 O, each Cr shares a corner with 1 Cr (Cr–O–Cr 131°). That count leaves out Cs.", "Another structure of this formula, one built by analogy with a form of Rb₂Cr₂O₇, in space group C2/c, lies 1 meV per atom below the crystal, which counts as a tie, and has nearly the same volume.", "No moments survive from a start with parallel spins.", "The band gap is direct, at the zone-boundary point k = (0, 0, 0.5). The conduction bands are as low at Γ, to within 0.01 eV. Here k is in the reciprocal axes of the conventional cell."]}, "run_times": {"relaxation_and_ground_state": ["The learned potential PET-OMat, first guess at the structure, which DFT may not use (22 atoms): 8 s on 4 vCPUs (Intel Xeon).", "r²SCAN single point, 3 runs (22 atoms): from 17 s (3×3×3 k-mesh, spin-polarised) to 22 s (100 k-points) on 16 vCPUs (Intel Xeon), summing to 57 s.", "r²SCAN relaxation, 3 runs (22 atoms): from 15 s (3×3×3 k-mesh, 2 steps) to 32 s (3×3×3 k-mesh, 9 steps) on 16 vCPUs (Intel Xeon), summing to 63 s.", "r²SCAN single point with band energies, 2 runs (22 atoms, 3×3×3 k-mesh): 16 s (bands at 124 k-points) and 19 s (bands at 53 k-points) on 16 vCPUs.", "Together these used 42 vCPU-minutes."]}}